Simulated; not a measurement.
{"formula": "Tl2Pb3UTe6", "space_group": "C2/m", "property": "Bader charges", "method": {"name": "r²SCAN+rVV10, with Bader's analysis of the density", "program": "our DFT code", "known_error": "In our tests on over 100 crystals, our DFT code's and VASP's mean charges of an element differed by 0.01 e in the median, and by about 0.3 e at most, in perchlorates, where our DFT code's match a calculation with all the electrons."}, "notes": ["A Bader charge is not an oxidation state: in a salt it's usually smaller, and in an alloy it also counts how the atoms share the space.", "Our own script averages the atoms' charges, and gives any maximum of the density on a bond between two like atoms of a non-metal or metalloid to those atoms.", "The values leave out spin–orbit coupling.", "The remaining notes are on the crystal's structure and ground state.", "A partly filled 5f shell has several states in r²SCAN, and a calculation can end in one that is up to 0.1 eV per atom above the lowest, with another gap and another ranking of the magnetic orders.", "The ground state's moments on uranium are the spins alone, without the orbital moments that spin–orbit coupling brings. The real moments on uranium, and their order, may be quite different, or they may vanish.", "With moments on an open 5f shell, the gap in r²SCAN+rVV10 was typically one to two thirds of HSE06's in our tests, both without spin–orbit coupling, which may narrow them.", "r²SCAN+rVV10 can choose the wrong magnetic order, or give one to a crystal that really has none."], "caution": "The crystal's structure or ground state is in some doubt; see the notes after the results.", "values": {"mean_charges_e": {"Tl": 0.43, "Pb": 0.78, "U": 1.75, "Te": -0.82}, "mean_basin_volumes_Å3": {"Tl": 30.4, "Pb": 28.7, "U": 23.7, "Te": 41.5}}, "structure": {"cell": {"a": 8.114, "b": 13.965, "c": 7.887, "beta": 109.97}, "sites": [["Tl", "4g", 0, 0.1687, 0], ["Pb", "2c", 0, 0, 0.5], ["Pb", "4h", 0, 0.3393, 0.5], ["U", "2b", 0, 0.5, 0], ["Te", "4i", 0.2709, 0, 0.2537], ["Te", "8j", 0.2348, 0.3466, 0.2434]], "relaxed_in": "r²SCAN+rVV10", "starting_structure": "a calculated one from the Alexandria database"}, "ground_state": {"method": "r²SCAN+rVV10", "program": "our DFT code", "energy_above_hull_meV_per_atom": 17, "magnetic_order": "antiferromagnetic"}, "notes_on_the_results": {"notes": ["The remaining notes are on the crystal's structure and ground state.", "The ground state's band edges weren't searched for again with spin–orbit coupling, so its gap with that may be too wide."]}, "run_times": {"this_property": ["Our DFT code, r²SCAN+rVV10 single point with Bader charges (24 atoms, 48 k-points, spin-polarised): 38 min on 16 vCPUs (Intel Xeon)."]}}